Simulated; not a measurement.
{"formula": "C12H8CuN8NiO4", "space_group": "C2/c", "property": "magnetic ground state among collinear orders", "method": {"name": "r²SCAN+rVV10", "program": "dft", "known_error": "On insulators without a U in our tests, it told rightly whether a magnet has a net moment or is an antiferromagnet in 124 of 135, missed measured ordered moments by 0.4 μB on average, and gave an order to 9 of 22 that really have none. Its competing phases and elements may have used any of our builds. Put on one zero, their energies agreed within 0.13 meV per atom in nine of ten, but about one magnetic run in fifty ended in another state."}, "notes": ["The moments are spins alone, and a site's is that within a sphere whose radius is about 0.4 of its atom's shortest bond.", "A label such as O1 counts that element's sites, in the structure's order.", "r²SCAN makes azides too stable beside N₂. So an azide can seem stable though the real one would release energy by giving off N₂.", "r²SCAN binds monovalent Cu in oxides too weakly against divalent Cu and the metal, by about 0.1 eV for each Cu atom in our test against measurement. So it makes Cu₂O unstable against CuO and Cu, though the real one is stable.", "Without a U, the gap in r²SCAN+rVV10 of a compound with moments on an open d shell can be several times too narrow."], "caution": "Some of these results are doubtful; see the notes after them.", "values": {"magnetic_order": "ferromagnetic", "kind_of_order_is_decided_in_this_method": false, "net_moment_μB_per_formula_unit": 3.0, "magnetisation_T": 0.084, "site_moments_μB": {"Cu": 0.62, "Ni": 1.6, "O1": 0.05, "O2": 0.03, "N1": 0.05, "N3": 0.04, "N4": 0.04}, "list_of_orders": [{"order": "spins opposed in none of the Cu–Ni pairs at 3.23 Å and all of the Ni–Ni pairs at 7.51 Å", "energy_meV_per_magnetic_atom": -0.2}, {"order": "spins opposed in none of the Cu–Ni pairs at 3.23 Å and half of the Ni–Ni pairs at 7.51 Å", "energy_meV_per_magnetic_atom": -0.1}, {"order": "parallel spins", "energy_meV_per_magnetic_atom": 0}, {"order": "Cu opposed to Ni (spins opposed in all of the Cu–Ni pairs at 3.23 Å and none of the Ni–Ni pairs at 7.51 Å)", "energy_meV_per_magnetic_atom": 12.1}]}, "structure": {"cell": {"a": 12.53, "b": 13.33, "c": 10.387, "beta": 105.84}, "sites": [["Cu", "4a", 0, 0, 0], ["Ni", "4e", 0, 0.1445, 0.25], ["C", "8f", 0.1335, 0.3385, 0.3065], ["C", "8f", 0.1379, 0.0434, 0.817], ["C", "8f", 0.1929, 0.223, 0.1765], ["C", "8f", 0.2113, 0.4082, 0.2914], ["C", "8f", 0.2191, 0.1167, 0.7876], ["C", "8f", 0.2266, 0.2123, 0.8423], ["O", "8f", 0.1043, 0.0647, 0.9178], ["O", "8f", 0.1109, 0.0309, 0.2407], ["N", "8f", 0.0269, 0.2772, 0.5823], ["N", "8f", 0.037, 0.207, 0.5229], ["N", "8f", 0.0492, 0.1346, 0.4584], ["N", "8f", 0.1222, 0.248, 0.2475], ["H", "8f", 0.0772, 0.3556, 0.3662], ["H", "8f", 0.1702, 0.2358, 0.8986], ["H", "8f", 0.1824, 0.1492, 0.1317], ["H", "8f", 0.2165, 0.481, 0.339]], "relaxed_in": "r²SCAN+rVV10", "starting_structure": "a measured one from the Crystallography Open Database"}, "ground_state": {"method": "r²SCAN+rVV10", "program": "dft", "energy_above_hull_meV_per_atom": 295}, "notes_on_the_results": {"notes": ["By their coarse meshes of k-points, the list's energies can be several meV off.", "The magnetic order is undecided, since the lowest states are too close to rank with confidence. One of them has opposed spins and no net moment, and the values are for another.", "No state is clearly lower than this one, of those found from 14 collinear starts. The list's distances and energies, per Cu or Ni atom, are from rougher runs with fewer k-points, on the structure relaxed from parallel spins. With the full k-points, and relaxed only where that promised a gain, the best other state lies 0.2 meV per Cu or Ni atom lower. That is so slight that parallel spins are shown by convention. The list leaves out further states, from +2.9 up."]}}